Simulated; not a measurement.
{"formula": "SrAsO3", "space_group": "P1", "property": "spin–orbit splittings at the band edges", "method": {"name": "r²SCAN with spin–orbit coupling", "program": "dft", "known_error": "In our tests on 11 semiconductors with no atom heavier than tellurium, r²SCAN's split-off energies were typically 5% under the measured ones (in Carrier and Wei, arXiv:cond-mat/0403409), while its gaps are usually too narrow, and its spin splittings have had only one test against measurement (Sakano et al., arXiv:1205.3005)."}, "notes": ["The bands, and so the gap, were made self-consistent with spin–orbit coupling, with no atom moved.", "Coordinates of k are in the reciprocal axes of the conventional cell.", "The remaining notes are on the crystal's structure and ground state.", "The gap in r²SCAN is typically 20 to 30% too narrow, by our tests."], "caution": "The crystal's structure or ground state is in some doubt; see the notes after the results.", "structure": {"cell": {"a": 4.743, "b": 5.634, "c": 6.887, "alpha": 106.59, "beta": 106.83, "gamma": 90.72}, "sites": [["Sr", "1a", 0, 0, 0], ["Sr", "1a", -0.1664, 0.3217, 0.5429], ["As", "1a", 0.3063, 0.8351, 0.5281], ["As", "1a", 0.469, 0.4865, 0.0975], ["O", "1a", 0.0909, 0.9819, 0.369], ["O", "1a", 0.142, 0.7362, 0.6798], ["O", "1a", 0.107, 0.4039, 0.9397], ["O", "1a", 0.3961, 0.5596, 0.3771], ["O", "1a", 0.6155, 0.0241, 0.6734], ["O", "1a", 0.5835, 0.2078, 0.1355]], "relaxed_in": "r²SCAN", "starting_structure": "a calculated one from the Open Quantum Materials Database"}, "values": {"r²SCAN_gap_without_the_coupling_eV": 3.89, "r²SCAN_gap_with_the_coupling_eV": 3.89, "valence_top_at": "near k = (0.31, 0.44, −0.31)", "conduction_bottom_at": "zone-boundary point k = (0, 0, 0.5)", "valence_spin_splitting_meV": 6, "conduction_spin_splitting_meV": 0, "conduction_spin_splitting_coefficient_α_eV_Å": 0.06}, "ground_state": {"method": "r²SCAN", "program": "dft", "energy_above_hull_meV_per_atom": 68, "magnetic_order": "none"}, "notes_on_the_results": {"notes": ["Without the coupling, neither edge is a threefold level that lies clear of the other bands, so no split-off energy is given.", "Spins at the valence edge: the band's two branches lie 5.7 meV apart. The edge is a valley away from the k-points at which time reversal makes them meet, so it has no linear coefficient.", "Spins at the conduction edge: the band's two branches lie within 1 meV of each other. Near the zone-boundary point k = (0, 0, 0.5) they part by 2αk, with a linear coefficient α of 0.06 eV Å roughly along [2 1 3], under 0.05 roughly along [2 1 0], and next to nothing at right angles to both. The spins mix Rashba's pattern with a radial one. Their component along any one axis makes up at most 82% of their squared length, with each direction of k weighted by its splitting squared. Rashba's pattern makes up 39% of the spins' squared length, with the same weights.", "The remaining notes are on the crystal's structure and ground state.", "The crystal's relaxation moved far from the starting structure."]}, "run_times": {"this_property": ["r²SCAN+SOC single point with band energies (10 atoms, 60 k-points, with a search for the band edges over many further k-points): 36 s on 16 vCPUs (AMD EPYC)."]}}